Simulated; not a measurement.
{"formula": "Mg2Ti3O8", "space_group": "C2/m", "property": "lattice thermal conductivity", "of": {"temperature_K": 600}, "method": {"name": "the phonons' Boltzmann equation by relaxation times, with three-phonon and isotope scattering, and wave-like tunnelling between branches, on forces from r²SCAN", "program": "The DFT code and phono3py 4.13, with our own scripts for the force constants", "known_error": "In our tests near 300 K, some in PBEsol, crystals that were too anharmonic for this method or had imaginary modes came out at 0.3 to 4 times the measured value."}, "notes": ["The crystal is taken as perfectly ordered, and any mixing of its elements on one kind of site, as in a solid solution, would usually lower the conductivity, and greatly if their masses differ widely.", "An element's sites are numbered in the order in which the structure lists them.", "Wavevectors q are in the reciprocal axes of the conventional cell.", "The remaining notes are on the crystal's structure and ground state.", "The gap in r²SCAN is typically 20 to 30% too narrow, by our tests."], "caution": "Some of these results are doubtful; see the notes after them.", "structure": {"cell": {"a": 10.329, "b": 5.924, "c": 4.931, "beta": 110.89}, "sites": [["Mg", "4i", 0.2763, 0, 0.8487], ["Ti", "2a", 0, 0, 0], ["Ti", "4h", 0, 0.267, 0.5], ["O", "4i", 0.1077, 0, 0.4168], ["O", "4i", 0.3946, 0, 0.5806], ["O", "8j", 0.1152, 0.2255, 0.9042]], "relaxed_in": "r²SCAN", "starting_structure": "a calculated one from the Alexandria database"}, "values": {"conductivity_W_per_m_K": null}, "ground_state": {"method": "r²SCAN", "program": "dft", "energy_above_hull_meV_per_atom": 62, "magnetic_order": "none"}, "notes_on_the_results": {"notes": ["The conductivity isn't settled, since the fitted force constants give imaginary phonons, among them one of 20i cm⁻¹ at the zone-boundary point q = (1, 0, 0) (in the Brillouin zone of C2/m), moving the atoms mostly along c, with 48% of its kinetic energy on Ti (30% on Ti2 and 18% on Ti1) and 44% on O (21% on O3 and 12% on O2), so the crystal may be unstable at 0 K in this method, though the error from the fit or the k-points can be as large in a soft mode.", "With the imaginary modes simply left out, phono3py gives 2.5 W/(m K) at 600 K, as a mean over directions, with principal values from 1.9 to 2.9. That is by relaxation times and tunnelling, and without four-phonon scattering. It may be far off, and counts as no value. In our test in DFT, five real crystals with modes of up to 110i cm⁻¹ came out at 0.3 to 1.9 times their measured conductivities.", "In its harmonic spectrum, by frozen waves, a mode at Γ or on the zone's boundary is too soft, beside the calculation's noise, to be sure of its frequency or that it's real.", "The remaining notes are on the crystal's structure and ground state.", "Another structure of this formula, one from the Materials Project in space group P6_3mc, lies 14 meV per atom below the crystal."]}, "run_times": {"this_property": ["Drawing of randomly displaced supercells: 2 s on 4 vCPUs (Intel Xeon).", "r²SCAN single point, 72 runs: from 8 s (39 atoms, 4 k-points) to 29 s (52 atoms, 2×2×2 k-mesh) on 4 vCPUs (AMD EPYC), summing to 24 min.", "r²SCAN single point, 40 runs: from 7 s (65 atoms, 6 k-points) to 15 s (65 atoms, 12 k-points) on 16 vCPUs (AMD EPYC), summing to 7.1 min.", "r²SCAN DFPT permittivity and Born charges with their ground state (13 atoms, 72 k-points, further k-points of its own for the field's response): 10 s on 16 vCPUs (AMD EPYC).", "phono3py, harmonic phonons, after a fit of force constants to given forces (13 atoms, 630 q-points): 81 s on 16 vCPUs (AMD EPYC).", "phono3py, phonon Boltzmann transport by relaxation times with three-phonon scattering, after a fit of force constants to given forces (13 atoms, 630 q-points): 4.9 min on 16 vCPUs (AMD EPYC).", "Together these used 5.2 vCPU-hours."]}}